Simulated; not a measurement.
{"formula": "Mg5Zn3", "space_group": "Cmmm", "property": "electric field gradients and quadrupole couplings", "method": {"name": "r²SCAN", "program": "dft", "known_error": "In our tests on 74 crystals, 83 quadrupole couplings of various elements lay typically 10% from the measured ones, and within 25% four times in five, though small ones can be far off."}, "notes": ["The gradients are for atoms at rest. Vzz is the tensor's principal value of largest size. A coupling is the size of eQVzz/h, for the isotope's tabulated quadrupole moment Q (Stone, IAEA, INDC(NDS)-0833, 2021). A site's number counts its element's sites in the structure's order."], "caution": "Some of these results are doubtful; see the notes after them.", "values": {"sites": {"Mg1": {"Vzz_1e21_V_per_m2": -0.45, "asymmetry": 0.52, "isotope": "25Mg", "quadrupole_coupling_size_MHz": 2.16, "highest_NQR_line_MHz": 0.618}, "Mg2": {"Vzz_1e21_V_per_m2": 0.32, "asymmetry": 0.21, "isotope": "25Mg", "quadrupole_coupling_size_MHz": 1.53, "highest_NQR_line_MHz": 0.455}, "Mg3": {"Vzz_1e21_V_per_m2": -0.29, "asymmetry": 0.39, "isotope": "25Mg", "quadrupole_coupling_size_MHz": 1.4, "highest_NQR_line_MHz": 0.408}, "Zn1": {"Vzz_1e21_V_per_m2": 2.11, "asymmetry": 0.05, "Vzz_axis": "along b", "isotope": "67Zn", "quadrupole_coupling_size_MHz": 6.23, "highest_NQR_line_MHz": 1.87}, "Zn2": {"Vzz_1e21_V_per_m2": -1.16, "asymmetry": 0.52, "Vzz_axis": "along c", "isotope": "67Zn", "quadrupole_coupling_size_MHz": 3.43, "highest_NQR_line_MHz": 0.982}}}, "structure": {"cell": {"a": 7.252, "b": 9.132, "c": 4.501}, "sites": [["Mg", "2a", 0, 0, 0], ["Mg", "4e", 0.25, 0.25, 0], ["Mg", "4h", 0.283, 0, 0.5], ["Zn", "2b", 0.5, 0, 0], ["Zn", "4j", 0, 0.225, 0.5]], "relaxed_in": "r²SCAN", "starting_structure": "a calculated one from the Alexandria database"}, "ground_state": {"method": "r²SCAN", "program": "dft", "energy_above_hull_meV_per_atom": 58, "magnetic_order": "none"}, "notes_on_the_results": {"notes": ["At Mg1, Mg2 and Mg3, a coarser mesh of k-points may change the gradient by up to a quarter, or by 0.04 × 10²¹ V/m² where it is small.", "The remaining notes are on the crystal's structure and ground state.", "Another structure of this formula, one built by analogy with a form of Mg₅Hg₃, in space group P6_3/mcm, lies 25 meV per atom below the crystal."]}, "run_times": {"this_property": ["r²SCAN single point with electric field gradients, 2 runs (8 atoms): 13 s (2,592 k-points) and 14 s (1,296 k-points) on 16 vCPUs (Intel Xeon)."]}}